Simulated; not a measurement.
{"formula": "KTlSeO4", "space_group": "Cmcm", "property": "effective masses", "method": {"name": "r²SCAN without spin–orbit coupling or phonons, as the bare bands' conductivity masses, averaged over each edge's carriers at 300 K", "program": "The DFT code and BoltzTraP2 26.3.1", "known_error": "Without spin–orbit coupling, masses in compounds of Tl, Pb, Bi, Po or At can be far off, and in our tests on two lead chalcogenides were about four times the measured ones or more."}, "notes": ["A carrier's mass is the harmonic mean over directions.", "The distance to the next band is the least at one k-point, among the states within 0.1 eV of the edge.", "Spin–orbit coupling on its heavy atoms can change the masses markedly.", "Coordinates of k are in the reciprocal axes of the conventional cell.", "The remaining notes are on the crystal's structure and ground state.", "The gap in r²SCAN is typically 20 to 30% too narrow, by our tests.", "With spin–orbit coupling a gap in r²SCAN is usually too narrow, so it needn't be nearer the real one than the gap without."], "values": {"electron_mass_mₑ": 1.1, "electron_masses_by_direction_mₑ": {"along c": 0.76, "along a": 1.4, "along b": 1.4}, "electron_density_of_states_mass_mₑ": 3.0, "effective_density_of_conduction_states_at_300_K_per_cm3": 1.3e+20, "conduction_bottom_at": "near k = (0.5, 0.5, 0.44)", "distance_to_the_next_conduction_band_eV": 0.0, "hole_mass_mₑ": 0.98, "hole_masses_by_direction_mₑ": {"along c": 0.52, "along b": 1.0, "along a": 6.6}, "hole_density_of_states_mass_mₑ": 2.7, "effective_density_of_valence_states_at_300_K_per_cm3": 1.1e+20, "valence_top_at": "zone-boundary point k = (0, 1, 0.5)", "distance_to_the_next_valence_band_eV": 0.0}, "structure": {"cell": {"a": 6.217, "b": 10.297, "c": 8.195}, "sites": [["K", "4a", 0, 0, 0], ["Tl", "4c", 0, 0.3136, 0.25], ["Se", "4c", 0, 0.6514, 0.25], ["O", "8f", 0, 0.2559, 0.5868], ["O", "8g", 0.2149, 0.5559, 0.25]], "relaxed_in": "r²SCAN", "starting_structure": "a calculated one, made by putting other elements into a structure from the Materials Project or the Crystallography Open Database and relaxing it with the learned potential PET-OMat"}, "ground_state": {"method": "r²SCAN", "program": "dft", "energy_above_hull_meV_per_atom": 10, "magnetic_order": "none"}, "notes_on_the_results": {"notes": ["Two bands meet at the valence top, to within 5 meV."]}, "run_times": {"this_property": ["r²SCAN single point with band energies, 2 runs (14 atoms, 48 k-points): 8 s (bands at 2 k-points) and 16 s (bands at 46 k-points) on 4 vCPUs (Intel Xeon).", "r²SCAN single point with band energies, 5 runs (14 atoms, 48 k-points): from 10 s (bands at 248 k-points) to 21 s (bands at 213 k-points) on 16 vCPUs, summing to 65 s.", "BoltzTraP2, band interpolation and Boltzmann transport (14 atoms, 4 bands, 664 irreducible k-points): 21 s on 4 vCPUs (AMD EPYC).", "Together these used 20 vCPU-minutes."]}}